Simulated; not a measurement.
{"formula": "Sr3In2Ge3O12", "space_group": "Ia-3d", "property": "relaxed structure and formation energy", "method": {"name": "r²SCAN", "program": "dft", "known_error": "On oxides and halides in our tests, it missed measured formation enthalpies by 0.07 eV per atom and volumes by 1% on average. Its competing phases and elements may have used any of our builds. Put on one zero, their energies agreed within 0.13 meV per atom in nine of ten, but about one magnetic run in fifty ended in another state."}, "notes": ["A learned potential took the relaxation's first steps, and DFT finished it. No distortion of lower symmetry was looked for, except any that an order of spins or orbitals brings, so the crystal may be unstable against one.", "The hull is built from a list of measured and predicted phases of these elements, in the same method. Most of those were relaxed by a learned potential and then loosely by DFT, which in a few left the potential's cell as it was.", "Our list of phases has no other structure of this formula, so none was compared.", "The gap in r²SCAN is typically 20 to 30% too narrow, by our tests."], "values": {"formation_energy_eV_per_atom": -2.385, "energy_above_hull_meV_per_atom": 0, "cohesive_energy_eV_per_atom": 5.18, "band_gap_eV": 3.38, "gap_is_direct": true, "least_direct_gap_eV": 3.38, "density_g_per_cm3": 5.58, "volume_Å3_per_atom": 13.42, "magnetic_order": "none", "dimensions_of_bonding": 3, "is_polar": false, "nearest_neighbours_Å": {"Ge–O": 1.77, "In–O": 2.17, "Sr–O": 2.52}, "neighbours": {"Sr": "8 O (4 at 2.52 and 4 at 2.65 Å)", "In": "6 O at 2.17 Å [InO₆ octahedron]", "Ge": "4 O at 1.77 Å [GeO₄ tetrahedron, angles 102 to 113°]", "O": "1 Ge at 1.77 Å, 1 In at 2.17 Å (Ge–O–In 132°) and 2 Sr at 2.52 and 2.65 Å"}, "shortest_distances_of_other_pairs_Å": {"Sr–Ge": 3.23, "Sr–In": 3.61, "In–Ge": 3.61, "Sr–Sr": 3.95, "Ge–Ge": 3.95}, "lowest_mixture_of_other_formulas": [{"formula": "SrGeO3", "space_group": "P-1", "share_of_atoms": 0.75, "formation_energy_eV_per_atom": -2.521, "structure_is_from": "the Materials Project"}, {"formula": "In2O3", "space_group": "Ia-3", "share_of_atoms": 0.25, "formation_energy_eV_per_atom": -1.851, "structure_is_from": "the Materials Project"}], "energy_above_that_mixture_meV_per_atom": -32}, "structure": {"cell": {"a": 12.9}, "sites": [["Sr", "24c", 0.125, 0, 0.25], ["In", "16a", 0, 0, 0], ["Ge", "24d", 0.375, 0, 0.25], ["O", "96h", 0.0386, 0.0508, 0.656]], "relaxed_in": "r²SCAN", "before_relaxation": {"source": "a guess, made by putting other elements into another crystal's structure, and relaxing or resizing it with learned potentials", "space_group": "Ia-3d", "cell": {"a": 12.898}, "sites": [["Sr", "24c", 0.125, 0, 0.25], ["In", "16a", 0, 0, 0], ["Ge", "24d", 0.375, 0, 0.25], ["O", "96h", 0.0385, 0.0507, 0.656]]}}, "notes_on_the_results": {"notes": ["Through its 8 O, Sr shares edges with 4 Sr, 4 In and 2 Ge, and corners with 4 Ge. Through its 6 O, In shares edges with 6 Sr, and corners with 6 Ge. Through its 4 O, Ge shares edges with 2 Sr, and corners with 4 Sr and 4 In.", "The formation energy is relative to fcc Sr (ferromagnetic in r²SCAN, unlike the real metal; the moments lower that metal by about 8 meV per Sr atom), tetragonal In, diamond Ge and O₂ molecules.", "The relaxed crystal is itself among the listed phases, one built by analogy with a form of Ca₃In₂Ge₃O₁₂.", "No moments survive from a start with parallel spins.", "The band gap is direct, at Γ."]}, "run_times": {"relaxation_and_ground_state": ["The learned potential PET-MAD, first guess at the structure, which DFT may not use (80 atoms): 16 s on 4 vCPUs (Intel Xeon).", "r²SCAN single point, 2 runs (80 atoms): 11 s (32 k-points) and 19 s (2×2×2 k-mesh, spin-polarised) on 16 vCPUs.", "r²SCAN relaxation (80 atoms, 2×2×2 k-mesh, 4 steps): 22 s on 16 vCPUs (Intel Xeon).", "r²SCAN single point with band energies, 2 runs (80 atoms, 2×2×2 k-mesh): 10 s (bands at 8 k-points) and 11 s (bands at 2 k-points) on 16 vCPUs (AMD EPYC).", "Together these used 21 vCPU-minutes."]}}